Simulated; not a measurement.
{"formula": "Sr3Cu2Sc2O5S2", "space_group": "I4/mmm", "property": "relaxed structure and ground state", "method": {"name": "LDA", "program": "dft", "in_general": "The crystal is relaxed with density functional theory in a plane-wave PAW code, using LDA, the local density approximation, with spin. DFT starts from a learned potential's guess (PET-MAD or PET-OMat) where that lies near the starting structure, and from the starting structure too where the guess goes far. A few collinear magnetic orders are tried wherever a moment survives, and the relaxation keeps the starting symmetry unless such an order lowers it. All this is at 0 K, for perfectly ordered crystals, without zero-point energy, spin–orbit coupling, a Hubbard U or long-range dispersion forces.", "caveats": ["Its PAW files were made for PBE, and in tests two programs' LDA formation energies typically differed by 0.01 eV per atom, and by 0.02 in oxides."]}, "values": {"volume_Å3_per_atom": 14.43, "density_g_per_cm3": 5.13, "formation_energy_eV_per_atom": -2.681, "band_gap_eV": 2.0, "least_direct_gap_eV": 2.0, "magnetic_order": "none"}, "structure": {"cell": {"a": 4.003, "c": 25.224}, "sites": [["Sr", "2a", 0, 0, 0], ["Sr", "4e", 0, 0, 0.1458], ["Cu", "4d", 0, 0.5, 0.25], ["Sc", "4e", 0, 0, 0.4225], ["O", "2b", 0, 0, 0.5], ["O", "8g", 0, 0.5, 0.0876], ["S", "4e", 0, 0, 0.3006]], "relaxed_in": "LDA", "starting_structure": "a measured one from the Crystallography Open Database", "before_relaxation": {"space_group": "I4/mmm", "cell": {"a": 4.076, "c": 25.985}, "sites": [["Sr", "2a", 0, 0, 0], ["Sr", "4e", 0, 0, 0.1431], ["Cu", "4d", 0, 0.5, 0.25], ["Sc", "4e", 0, 0, 0.427], ["O", "2b", 0, 0, 0.5], ["O", "8g", 0, 0.5, 0.087], ["S", "4e", 0, 0, 0.305]]}}, "measured": ["Measured at an unlisted temperature: a = 4.076 Å and c = 25.985 Å (Otzschi et al., Journal of Low Temperature Physics 117, 729, 1999; COD 1521707). The relaxed volume is 6.4% smaller. In the measured cell, the relaxed fractional coordinates put every atom within 0.12 Å of its measured place."], "notes_on_the_results": {"notes": ["Relaxed Sr₃Cu₂Sc₂O₅S₂: space group I4/mmm, 14 atoms in the primitive cell, 14.43 Å³ per atom, 5.13 g/cm³", "Neighbours: Sr1 has 12 O (4 at 2.83 and 8 at 2.98 Å) [SrO₁₂ cuboctahedron]. Sr2 has 4 O at 2.48 Å and 4 S at 3.14 Å. Cu has 4 S at 2.37 Å and 4 Cu at 2.83 Å [CuS₄ tetrahedron, angles 107 to 115°]. Sc has 5 O (1 at 1.95 and 4 at 2.02 Å) and 1 S at 3.08 Å. O1 has 2 Sc at 1.95 Å (180° apart) and 4 Sr at 2.83 Å. O2 has 2 Sc at 2.02 Å (165° apart) and 4 Sr (2 at 2.48 and 2 at 2.98 Å). S has 4 Cu at 2.37 Å, 1 Sc at 3.08 Å and 4 Sr at 3.14 Å. The shortest Sr–Cu distance is 3.30 Å, Sr–Sc 3.31 Å, Sr–Sr 3.68 Å and Sc–Sc 3.91 Å.", "Formation energy: −2.681 eV per atom, from fcc Sr (space group Fm-3m), fcc Cu (space group Fm-3m), hcp Sc (space group P6_3/mmc), O₂ molecules and orthorhombic S₈ (space group Fddd).", "Magnetism: no moments survive from a start with parallel spins.", "Band gap (LDA): 2.00 eV, direct, at Γ."]}, "run_times": {"this_calculation": ["LDA single point, 2 runs (14 atoms): 5 s (49 k-points, spin-polarised) and 11 s (243 k-points) on 4 vCPUs.", "LDA relaxation (14 atoms, 49 k-points, 6 steps): 6 s on 4 vCPUs (AMD EPYC).", "LDA single point with band energies, 2 runs (14 atoms, 49 k-points): 7 s (bands at 3 k-points) and 12 s (bands at 44 k-points) on 4 vCPUs (Intel Xeon).", "Together these used 2.7 vCPU-minutes."]}}